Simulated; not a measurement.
{"what": "the N 1s and Si 2p XPS lines at a defect", "defect": "a dangling bond on N, backed by two Si", "place": "0.2 Å into the Si from interface 2, Si(110) under nitrided SiO₂", "stack": "nitrided SiO₂ on Si(110)", "series": ["XPS lines: the dangling bond left at site 131 in a stack of nitrided SiO₂ on Si(110), and in stacks of the same bonding, by the channel's share of Ge"], "model": "The clean cell has 235 atoms and is 10.9 × 11.5 Å in the plane. It repeats 19 Å of Si and 13 Å of amorphous SiO₂, with no vacuum. In the plane the Si has r²SCAN's lattice constant (a = 5.444 Å). The film is one small, fully bonded network of about 2.3 g/cm³, which stands in for the glass. It has five N atoms near interface 1 and three near interface 2, but its band edges and permittivity are taken as the pure oxide's. The channel's atoms with one, two and three bonds to O or N number 11, 0 and 0 at interface 1, and 10, 0 and 1 at interface 2. The cell is one of 48 networks that were annealed by switching bonds under a model of springs, with four H atoms on chosen sorts of site. The learned potential PET-MAD relaxed the lowest, and r²SCAN chose among eight for a low energy, a clean gap, a small field in the channel and a usual density. The cell was aged until 47 anneals and pushes with PET-MAD proposed nothing that r²SCAN put 0.01 eV lower. r²SCAN then relaxed its atoms and its period. A real interface has many local structures, and this is only one.", "method": "XPS binding energies by ΔSCF in VASP 6.6.1, with plane waves to 420 eV and PAW potentials, in the screened hybrid HSE06, the meta-GGA r²SCAN and the GGA PBEsol, each self-consistent. A binding energy is the total energy with one core electron taken from one atom, less the ground state's, with the atoms held. The valence electrons relax about the hole. The hole is spherical and has no spin, and the other core electrons are frozen, so there are no multiplets, spin–orbit splittings, satellites or widths. The structures were relaxed beforehand in our DFT code's HSE06. The runs have the one k-point (¼, ¼, ¼). The electron leaves the cell, and the hole's periodic images are removed by this study's own solution of Komsa and Pasquarello's model, with the layers' calculated optical permittivities. That leaves a lone hole at its nearest interface, with the thick layer on each side going on for ever, and with any layer of under 8.5 Å between them as it is. No layer has free carriers. The defect has the lowest form that a search found near its site, from starts that were built by rule or proposed by learned potentials. It's named as it was built, and its bonds show what it became. Only a few of the added and near atoms have a hole. Most near ones were picked for a bond to an added atom or for the largest change of their potential in our DFT code, so they aren't typical. Each charge has the spin that a search for lower electronic states found in our DFT code, and keeps it with the hole. Of the charges that stayed at the defect, those given are up to three that HSE06 has lowest as the Fermi level crosses the gap of Si, with the one at its top, and the neutral one of a bare O vacancy. None under −4 was tried, and those over +4 only for some impurities and added protons. The defect's own images are removed by that model too, with static permittivities, and its cell is lined up with the clean stack at the far atoms. The PAW files are H, N, O and Si_GW. VASP's warning from BRMIX comes once, as a charged cell's run starts from neutral atoms' densities, and is harmless there. Where mixing didn't settle, a run went on by direct minimisation, and any error from FEXCP is that first try's.", "known_errors": "Against measurements, this study's HSE06 values (r²SCAN's at metals) were off on average by 0.32 eV (28.4%) in 55 shifts of atoms at interfaces or defects (with the right sign in 50 of the 51 of 0.3 eV or more), 0.33 eV (12.1%) in 16 shifts between layers (with the right sign in 16 of the 16 of 0.3 eV or more) and 0.42 eV (42% of a typical shift of 1 eV) in 38 lines counted from another element's or from a metal's Fermi level. Our marks are 25% with nine right signs in ten for each of the first two groups, and 0.5 eV for the third. By those, the first misses. Without GeO₂'s values, whose miss led us to change Ge's PAW file, the first group was 0.29 eV (26.6%) off, and the first misses. 49 more measured values have no calculated one. A measured peak's assignment to a bonding is itself often inferred, and some were measured on another shell, as Ga's and Ge's 3d. Of the shifts in the first two groups, Si's 36 were 0.20 eV (10.8%) off. As a test of the frozen core, HSE06's shifts between gas molecules were set against all-electron ΔSCF in PySCF: N 1s was, on average over 5 shifts, 0.07 eV (2%) off; Si 2p was, on average over 5 shifts, 0.26 eV (12%) too large. In r²SCAN, a cell of twice the area moved six shifts in three clean stacks by up to 0.04 eV (4% of a shift of 1 eV), and a 4 × 4 mesh of k-points by up to 0.01. A shift between two layers includes this model's interface dipole. Its error can only be judged from the band offsets, which have the functional's own error too. Over this study's defects the size checks average 0.02, 0.03 and 0.07 eV at charges 0, ±1 and ±2 (about 9, 3 and 6% of the initial-state changes), though far-reaching forms have none. At ±3 and ±4, where few have one, the correction for the defect's images averages 0.4 eV (25%). No higher charge has one, so those are the least sure. ", "notes": ["With the defect in charge +1, the defect has rebonded, and left the site at which it was built.", "With the defect in charge 0, the defect has rebonded, and left the site at which it was built.", "An unpaired electron splits the lines of the atoms that it lies on, and the values are of the mean.", "No value is given where the hole pulls an empty level under the filled ones, and draws electrons into it, which sudden photoemission need not do. That is so in r²SCAN and PBEsol for N130 in charge +1, Si3 in charge +1 and Si3 in charge 0, and in PBEsol for Si1 in charge +1.", "A hole and its periodic images can pull an empty level under the filled ones, and the lowest state then has electrons in that level, which sudden photoemission need not put there. Where that happened or was likely, or the run didn't settle, the value is instead that of the state which direct minimisation reaches from the ground state's orbitals, with no empty bands, of which VASP warns. That is so in r²SCAN for Si1 in charge +1.", "No value is given where it wasn't run, as r²SCAN's hole had drawn electrons into an empty level. That is so in HSE06 for Si3 in charge +1 and Si3 in charge 0."], "conventions": "A shift is positive where the binding energy is higher, and counts from a layer's mean line in the clean stack: Si 2p from that of the Si. A mean line is that of the layer's regular inner atoms, with their mean initial state and the mean screening of up to three of them. A shift's initial-state part is that of the core's Kohn–Sham level in the ground state, and its final-state part is the rest, which comes from how the hole is screened. Each binding energy is calculated as a difference from the same line in a gas, and put on an absolute scale by the measured N 1s at 405.56 eV in NH₃ (as given in Huang, J. Chem. Theory Comput., 20, 7990, 2024) and Si 2p at 107.3 eV in SiH₄ (as given in Ozaki, arXiv:1607.05544, 2016). A shift uses no measured value. The valence edge of Si is its bulk's, at the layer's middle in the clean stack, in each functional's own bands, and a crystal's includes spin–orbit coupling. Its distance from this cell's last filled level is our DFT code's, with r²SCAN's for PBEsol. A measurement from the Fermi level is higher by that level's height over the edge. An IAO charge is an atom's charge in our DFT code's intrinsic atomic orbitals, in HSE06, without the hole. Atoms keep their numbers in the clean stack. A depth counts from the plane that divides two layers, which an interface's own atoms can lie on either side of. Both interfaces are Si(110) under nitrided SiO₂. Added atoms follow the last. A change is an atom's binding energy with the defect, less its own in the clean stack. Places in Å count from the defect's centre, with z across the layers. A size check is what a cell of twice the area, relaxed again, would add to a line's initial-state part, going by the potential at that atom in our DFT code's HSE06. The values don't include it.", "mean_lines_of_the_clean_stack": [{"line": "Si 2p", "layer": "Si", "inner_atoms": 72, "of_which_a_hole_counts_in_the_mean": 1, "shift_eV": "the zero", "Si 2p binding energy from the valence edge of Si, eV": {"HSE06": 99.13, "r²SCAN": 99.26, "PBEsol": 99.58}, "standard_deviation_of_their_initial_state_shifts_in_PBEsol_eV": 0.04, "slope_of_the_layer's_initial_state_shifts_along_z_in_PBEsol_eV_per_nm": -0.01, "part of the line that is screening by the other layers, in the continuum model, eV": 0.03}, {"line": "Si 2p", "layer": "amorphous SiO₂", "inner_atoms": 16, "of_which_a_hole_counts_in_the_mean": 3, "shift_eV": {"HSE06": 3.9, "r²SCAN": 4.03, "PBEsol": 3.66}, "Si 2p binding energy from the valence edge of Si, eV": {"HSE06": 103.03, "r²SCAN": 103.29, "PBEsol": 103.23}, "standard_deviation_of_their_initial_state_shifts_in_PBEsol_eV": 0.15, "slope_of_the_layer's_initial_state_shifts_along_z_in_PBEsol_eV_per_nm": 0.06, "part of the line that is screening by the other layers, in the continuum model, eV": -0.21}], "the_same_atoms_in_the_clean_stack": [{"atom": "N130", "place": "0.3 Å into the amorphous SiO₂ from interface 2", "bonds_angstrom": {"H131": 1.015, "Si160": 1.688, "Si3": 1.711}, "bond_angles_degrees": [110, 118, 132], "iao_charge": -1.04, "N 1s binding energy from the valence edge of Si, eV": {"HSE06": 396.83, "r²SCAN": 397.09, "PBEsol": 397.32}}, {"atom": "Si1", "place": "1.1 Å into the Si from interface 2", "bonds_angstrom": {"O199": 1.64, "Si23": 2.296, "Si7": 2.338, "Si3": 2.346}, "iao_charge": 0.51, "Si 2p shift, eV": {"HSE06": 0.54, "r²SCAN": 0.56, "PBEsol": 0.48}, "parts_of_PBEsol's_shift_eV": {"initial_state": 0.08, "final_state": 0.4}}, {"atom": "Si3", "place": "1.1 Å into the Si from interface 2", "bonds_angstrom": {"N130": 1.711, "Si1": 2.346, "Si14": 2.364, "Si4": 2.366}, "iao_charge": 0.4, "Si 2p shift, eV": {"HSE06": 0.29, "r²SCAN": 0.31, "PBEsol": 0.25}, "parts_of_PBEsol's_shift_eV": {"initial_state": -0.11, "final_state": 0.36}}], "with_the_defect": [{"charge": "+1", "net_spin_moment_mu_B": 0, "Fermi levels at which our DFT code's HSE06 has it lowest of the charges that stayed at the defect, in eV over the valence edge of Si where that layer comes nearest, in a gap of 1.13 eV": [0.0, 0.59], "place": "0.2 Å into the Si from interface 2", "new_bonds_angstrom": {"Si1–N130": 1.78}, "broken_bonds_angstrom": {"Si1–Si3": 2.74}, "atoms_with_a_hole": [{"atom": "N130", "which": "0.0 Å from the defect's centre", "place": "0.2 Å into the Si from interface 2", "bonds_angstrom": {"Si3": 1.689, "Si160": 1.744, "Si1": 1.78}, "bond_angles_degrees": [104, 119, 129], "iao_charge": -1.06, "N 1s binding energy from the valence edge of Si, eV": {"HSE06": 397.59}, "change_eV": {"HSE06": 0.76}, "size_check_eV": -0.01}, {"atom": "Si1", "which": "1.8 Å from the defect's centre", "place": "0.7 Å into the Si from interface 2", "bonds_angstrom": {"O199": 1.606, "N130": 1.78, "Si7": 2.317, "Si23": 2.403}, "iao_charge": 0.9, "Si 2p shift, eV": {"HSE06": 1.96, "r²SCAN": 1.94}, "change_eV": {"HSE06": 1.41, "r²SCAN": 1.38}, "size_check_eV": -0.07}, {"atom": "Si3", "which": "1.7 Å from the defect's centre", "place": "1.2 Å into the Si from interface 2", "bonds_angstrom": {"N130": 1.689, "Si4": 2.312, "Si14": 2.318}, "bond_angles_degrees": [117, 118, 125], "iao_charge": 0.63, "size_check_eV": 0.08}], "near_atoms_angstrom": {"N130": [0.0, 0.0, 0.0], "Si3": [-0.03, -1.29, 1.09], "Si160": [1.35, 0.69, -0.86], "Si1": [-1.29, 1.08, 0.57], "N129": [0.96, 2.37, -0.93], "O224": [2.73, 0.46, -0.08], "O199": [-2.46, 1.18, -0.53], "O180": [1.58, 0.06, -2.33], "Si7": [0.08, 2.94, 0.5], "Si14": [1.47, -1.2, 2.86], "Si4": [-1.31, -3.2, 0.87], "O171": [-0.58, 1.81, -3.06], "Si23": [-2.55, 0.67, 2.58], "Si136": [0.52, 2.87, -2.51], "O232": [1.15, -2.95, -2.26], "Si24": [2.66, 0.84, 2.89], "Si18": [1.33, 2.79, 2.59]}, "PBEsol's initial-state changes of the near atoms' lines, with no hole, eV": {"N130 1s": 1.3, "Si3 2p": 1.38, "Si160 2p": 0.77, "Si1 2p": 1.11, "N129 1s": 0.39, "O224 1s": 0.49, "O199 1s": 0.53, "O180 1s": 0.61, "Si7 2p": 0.32, "Si14 2p": 0.5, "Si4 2p": 0.5, "O171 1s": 0.45, "Si23 2p": 0.74, "Si136 2p": 0.23, "O232 1s": -0.02, "Si24 2p": 0.31, "Si18 2p": 0.39}}, {"charge": "0", "net_spin_moment_mu_B": 1, "hirshfeld_spins_in_dft's_HSE06": {"Si3": 0.5}, "Fermi levels at which our DFT code's HSE06 has it lowest of the charges that stayed at the defect, in eV over the valence edge of Si where that layer comes nearest, in a gap of 1.13 eV": [0.59, 1.13], "place": "0.2 Å into the Si from interface 2", "new_bonds_angstrom": {"Si1–N130": 1.75}, "broken_bonds_angstrom": {"Si1–Si3": 2.99}, "atoms_with_a_hole": [{"atom": "N130", "which": "0.0 Å from the defect's centre", "place": "0.2 Å into the Si from interface 2", "bonds_angstrom": {"Si3": 1.722, "Si160": 1.73, "Si1": 1.754}, "bond_angles_degrees": [118, 119, 119], "iao_charge": -1.07, "N 1s binding energy from the valence edge of Si, eV": {"HSE06": 396.9, "r²SCAN": 397.11, "PBEsol": 397.4}, "change_eV": {"HSE06": 0.08, "r²SCAN": 0.03, "PBEsol": 0.08}, "parts_of_PBEsol's_change_eV": {"initial_state": 0.62, "final_state": -0.54}, "size_check_eV": 0.0}, {"atom": "Si1", "which": "1.8 Å from the defect's centre", "place": "0.8 Å into the Si from interface 2", "bonds_angstrom": {"O199": 1.62, "N130": 1.754, "Si7": 2.3, "Si23": 2.379}, "iao_charge": 0.92, "Si 2p shift, eV": {"HSE06": 1.31, "r²SCAN": 1.35, "PBEsol": 1.18}, "parts_of_PBEsol's_shift_eV": {"initial_state": 0.6, "final_state": 0.58}, "change_eV": {"HSE06": 0.77, "r²SCAN": 0.79, "PBEsol": 0.71}, "parts_of_PBEsol's_change_eV": {"initial_state": 0.52, "final_state": 0.19}, "size_check_eV": -0.04}, {"atom": "Si3", "which": "1.7 Å from the defect's centre", "place": "1.0 Å into the Si from interface 2", "bonds_angstrom": {"N130": 1.722, "Si4": 2.294, "Si14": 2.323}, "bond_angles_degrees": [112, 113, 123], "iao_charge": 0.36, "size_check_eV": 0.04}], "near_atoms_angstrom": {"N130": [0.0, 0.0, 0.0], "Si3": [0.28, -1.51, 0.79], "Si160": [1.32, 0.7, -0.87], "Si1": [-1.29, 1.04, 0.58], "N129": [0.92, 2.38, -0.95], "O199": [-2.45, 1.14, -0.54], "O224": [2.74, 0.52, -0.14], "O180": [1.56, 0.06, -2.35], "Si7": [0.03, 2.92, 0.48], "Si14": [1.42, -1.24, 2.8], "Si4": [-1.29, -3.18, 0.85], "O171": [-0.59, 1.8, -3.1], "Si23": [-2.58, 0.68, 2.55], "Si136": [0.5, 2.86, -2.53], "O232": [1.16, -2.98, -2.3], "Si24": [2.61, 0.8, 2.87], "Si18": [1.31, 2.77, 2.56]}, "PBEsol's initial-state changes of the near atoms' lines, with no hole, eV": {"N130 1s": 0.62, "Si3 2p": 0.22, "Si160 2p": 0.34, "Si1 2p": 0.52, "N129 1s": -0.03, "O199 1s": 0.1, "O224 1s": 0.13, "O180 1s": 0.26, "Si7 2p": -0.19, "Si14 2p": -0.02, "Si4 2p": -0.1, "O171 1s": 0.14, "Si23 2p": 0.29, "Si136 2p": -0.09, "O232 1s": -0.3, "Si24 2p": 0.0, "Si18 2p": 0.07}}], "agreement_of_the_functionals_on_the_changes": {"margin": 0.1, "all methods": {"on_each_atom's_sign": {"agree": 2, "disagree": 0, "too_close_to_tell": 1}, "on_each_pair's_order": {"agree": 3, "disagree": 0}}, "r²SCAN against HSE06": {"on_each_atom's_sign": {"agree": 2, "disagree": 0, "too_close_to_tell": 1}, "on_each_pair's_order": {"agree": 3, "disagree": 0}, "mean_difference": -0.02, "mean_absolute_difference_as_percent_of_the_mean_size": 4.4, "mean_absolute_difference_in_changes_between_atoms_as_percent_of_their_mean_size": 5.3}, "PBEsol against HSE06": {"on_each_atom's_sign": {"agree": 1, "disagree": 0, "too_close_to_tell": 1}, "on_each_pair's_order": {"agree": 1, "disagree": 0}, "mean_difference": -0.03, "mean_absolute_difference_as_percent_of_the_mean_size": 7.1, "mean_absolute_difference_in_changes_between_atoms_as_percent_of_their_mean_size": 8.7}}, "median minutes for one hole on 32 CPUs, with each functional starting from the last one's orbitals": {"PBEsol": 3.3, "r²SCAN": 5.7, "HSE06": 21.9}, "run_times": ["single points of the ground state in VASP, in PBEsol, then r²SCAN, then HSE06, 3 runs (234 to 235 atoms): 1,565 to 2,415 s each on 32 vCPUs (AMD EPYC, Intel Xeon).", "single points with a core hole in VASP, in PBEsol, then r²SCAN, then HSE06, 11 runs (234 to 235 atoms): 1,063 to 3,998 s each on 32 vCPUs (AMD EPYC, Intel Xeon).", "single points with a core hole and no empty bands in VASP, from PBEsol's ground state, in PBEsol, then r²SCAN, 2 runs (234 atoms): 607 to 927 s each on 32 vCPUs (AMD EPYC, Intel Xeon).", "single points with a core hole in VASP, in PBEsol, then r²SCAN, 2 runs (234 atoms): 1,183 to 1,353 s each on 32 vCPUs (AMD EPYC, Intel Xeon)."]}